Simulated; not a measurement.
{"formula": "La2NTeF", "space_group": "I-4m2", "property": "effective masses", "method": {"name": "r²SCAN without spin–orbit coupling or phonons, as the bare bands' conductivity masses, averaged over each edge's carriers at 300 K", "program": "The DFT code and BoltzTraP2 26.3.1", "known_error": "In our tests against HSE06 with spin–orbit coupling, r²SCAN's mean masses were 8% off for the electrons of 12 semiconductors and 13% off for the holes of nine, which were mostly too light."}, "notes": ["A carrier's mass is the harmonic mean over directions.", "The distance to the next band is the least at one k-point, among the states within 0.1 eV of the edge.", "Spin–orbit coupling on its heavy atoms can change the masses markedly.", "Coordinates of k are in the reciprocal axes of the conventional cell.", "The remaining notes are on the crystal's structure and ground state.", "The gap in r²SCAN is typically 20 to 30% too narrow, by our tests.", "With spin–orbit coupling a gap in r²SCAN is usually too narrow, so it needn't be nearer the real one than the gap without."], "caution": "Some of these results are doubtful; see the notes after them.", "values": {"electron_mass_mₑ": 0.79, "electron_masses_by_direction_mₑ": {"in the ab plane": 0.55, "along c": 6.3}, "electron_density_of_states_mass_mₑ": 1.3, "effective_density_of_conduction_states_at_300_K_per_cm3": 3.5e+19, "conduction_bottom_at": "zone-boundary point k = (0, 0, 1)", "distance_to_the_next_conduction_band_eV": 0.17, "hole_mass_mₑ": 1.4, "hole_masses_by_direction_mₑ": {"in the ab plane": 0.95, "along c": 10}, "hole_density_of_states_mass_mₑ": 4.4, "effective_density_of_valence_states_at_300_K_per_cm3": 2.3e+20, "valence_top_at": "zone-boundary point k = (0.5, 0.5, 0)", "distance_to_the_next_valence_band_eV": 0.0}, "structure": {"cell": {"a": 4.139, "c": 13.339}, "sites": [["La", "4e", 0, 0, 0.3449], ["N", "2c", 0, 0.5, 0.25], ["Te", "2a", 0, 0, 0], ["F", "2d", 0, 0.5, 0.75]], "relaxed_in": "r²SCAN", "starting_structure": "a calculated one from the Alexandria database"}, "ground_state": {"method": "r²SCAN", "program": "dft", "energy_above_hull_meV_per_atom": 79, "magnetic_order": "none"}, "notes_on_the_results": {"notes": ["HSE06 puts the valence top near k = (0.33, 0, 0), so the holes' masses may differ from these.", "With spin–orbit coupling the valence top is at Γ, so the holes' masses may differ from these.", "The remaining notes are on the crystal's structure and ground state.", "The crystal lies 79 meV per atom above another structure of this formula, one from our own calculations in space group Cmme."]}, "run_times": {"this_property": ["r²SCAN single point with band energies, 7 runs (5 atoms, 72 k-points): from 7 s (bands at 2 k-points) to 28 s (bands at 285 k-points) on 4 vCPUs (AMD EPYC), summing to 1.9 min.", "BoltzTraP2, band interpolation and Boltzmann transport (5 atoms, 4 bands, 809 irreducible k-points): 42 s on 4 vCPUs (AMD EPYC).", "Together these used 10 vCPU-minutes."]}}